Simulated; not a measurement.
{"formula": "HfTa5", "space_group": "Cmmm", "property": "orbital make-up of the electronic states", "method": {"name": "r²SCAN, with Löwdin's projections of the states", "program": "our DFT code", "known_error": "In our tests on 61 crystals, our DFT code and VASP agreed within 0.05 eV on a centre and 1 point on a share nine times in ten, but another choice of orbitals often changes a share by 10 to 60% of itself, and typically moves a centre by 0.1 eV, or by 0.3 for an early metal's d and 0.7 for a metal's p."}, "notes": ["Our DFT code projects the states on free atoms' orbitals, made orthogonal by Löwdin's method, and our own script averages over energy, so counts and shares are approximate.", "A shell's centre is the mean energy of the middle 80% of its filled states, over all its element's atoms, and its marks are the means around their 10% and 90% points. Its count includes its share of the bonds, so a formally empty shell has one too.", "Energies are from the Fermi level, and states are counted down to −17 eV. A shell may have gaps between its marks, so its centre is a mean and needn't be a level. Weight in a distant band can pull a mark far out, and the centre too.", "Densities of states are of both spins, and are converged to about 5%, except beside narrow peaks and in dips. Those at the Fermi level are averaged over about 0.1 eV, so beside a steep edge they take in its tail.", "The rest of the states lies in shells that aren't named, such as most elements' outer s, or in no orbital, as between the atoms. Most metals' empty p shells aren't projected on, so their neighbours' counts and shares take in part of that weight.", "These states are calculated without spin–orbit coupling, which would split Hf 5d and Ta 5d."], "structure": {"cell": {"a": 4.741, "b": 14.142, "c": 3.342}, "sites": [["Hf", "2a", 0, 0, 0], ["Ta", "2c", 0.5, 0, 0.5], ["Ta", "4i", 0, 0.3361, 0], ["Ta", "4j", 0, 0.1753, 0.5]], "relaxed_in": "r²SCAN", "starting_structure": "a calculated one from the Alexandria database"}, "values": {"filled_shells": {"Hf 5d": {"electrons_per_atom": 3.1, "centre_eV": -1.68, "lower_mark_eV": -3.8, "upper_mark_eV": -0.3}, "Ta 5d": {"electrons_per_atom": 4.0, "centre_eV": -1.67, "lower_mark_eV": -3.7, "upper_mark_eV": -0.3}}, "states_at_the_fermi_level_per_eV_per_atom": 1.28, "mean_states_per_eV_per_atom_in_ranges_from_the_fermi_level": {"−1.5 to 0 eV": 1.56, "−0.3 to 0 eV": 1.44, "0 to 0.3 eV": 1.16, "0 to 1.5 eV": 0.69}, "shares_at_the_fermi_level_percent": {"Ta 5d": 70, "Hf 5d": 14, "the rest": 16}, "states_at_the_fermi_level_per_eV_per_atom_of_its_element": {"Hf 5d": 1.08, "Ta 5d": 1.08}}, "ground_state": {"method": "r²SCAN", "program": "our DFT code", "energy_above_hull_meV_per_atom": 79, "magnetic_order": "none"}, "notes_on_the_results": {"notes": ["Within 1.5 eV of the Fermi level the density of states, per eV and atom and averaged over about 0.1 eV, is highest (1.92) at −1.35 eV. It stays above half of that from −1.63 to +0.42 eV, which reaches beyond those 1.5 eV. Within 1.5 eV of the Fermi level it is lowest (0.24) at +1.45 eV."]}, "run_times": {"this_property": ["Our DFT code, r²SCAN single point with density of states (6 atoms, 704 k-points, 4,500-point k-mesh for the density of states): 24 s on 16 vCPUs (AMD EPYC)."]}}